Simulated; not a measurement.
{"formula": "YCoAl", "space_group": "P-62m", "property": "magnetic ground state among collinear orders", "method": {"name": "r²SCAN", "program": "dft", "known_error": "On metals of V to Ni other than oxides and halides in our tests, it told rightly whether a magnet has a net moment or is an antiferromagnet in 82 of 96, made strong magnets' net moments 14% too large on average, and gave moments to 13 of 22 that have no magnetic order. Its competing phases and elements may have used any of our builds. Put on one zero, their energies agreed within 0.13 meV per atom in nine of ten, but about one magnetic run in fifty ended in another state."}, "notes": ["The moments are spins alone, and a site's is that within a sphere whose radius is about 0.4 of its atom's shortest bond.", "A label such as Co1 counts that element's sites, in the structure's order.", "r²SCAN puts the magnetic metals Cr, Fe and Co too low in energy beside many of their compounds, so one that has been made can seem unstable, most of all where that element is among its competing phases.", "Plain r²SCAN's moments in the antiferromagnetic metals that we tested were about right where the measured ones are large, but 1 to 2 μB too high where those are about 2 μB or less. Plain r²SCAN also gives moments, small or large, to many metals that have no magnetic order."], "caution": "Some of these results are doubtful; see the notes after them.", "values": {"magnetic_order": "antiferromagnetic", "kind_of_order_is_decided_in_this_method": true, "net_moment_μB_per_formula_unit": 0.0, "site_moments_μB": {"Y": [0.12, -0.12, 0.02, -0.02], "Co1": [0.57, -0.57], "Co2": [1.27, -1.27]}, "list_of_orders": [{"order": "the ground state's order (spins opposed in none of the Co1–Co1 pairs at 3.86 Å, none of the Co2–Co2 pairs at 3.86 Å, 2/3 at 4.03 Å and 2/3 of the Co1–Co2 pairs at 4.47 Å)", "energy_meV_per_magnetic_atom": -7.5}, {"order": "spins opposed in none of the Co2–Co2 pairs at 3.86 Å and all at 4.03 Å (1.2 μB on only 2/3 of the Co)", "energy_meV_per_magnetic_atom": -3.9}, {"order": "spins opposed in none of the Co1–Co1 pairs at 3.86 Å, none of the Co2–Co2 pairs at 3.86 Å, none at 4.03 Å and all of the Co1–Co2 pairs at 4.47 Å", "energy_meV_per_magnetic_atom": 0}, {"order": "spins opposed in all of the Co1–Co1 pairs at 3.86 Å, all of the Co2–Co2 pairs at 3.86 Å, none at 4.03 Å and half of the Co1–Co2 pairs at 4.47 Å (0.2 to 1.0 μB on Co)", "energy_meV_per_magnetic_atom": 47}]}, "structure": {"cell": {"a": 6.982, "c": 3.864}, "sites": [["Y", "3f", 0.4136, 0, 0], ["Co", "1a", 0, 0, 0], ["Co", "2d", "1/3", "2/3", 0.5], ["Al", "3g", 0.7678, 0, 0.5]], "relaxed_in": "r²SCAN", "starting_structure": "a calculated one from the Alexandria database"}, "ground_state": {"method": "r²SCAN", "program": "dft", "energy_above_hull_meV_per_atom": 53}, "notes_on_the_results": {"notes": ["By their coarse meshes of k-points, the list's energies can be several meV off.", "Another structure of this formula, one built by analogy with a form of YCoGa, in space group Pnma, lies 48 meV per atom below the crystal.", "Spins are parallel out to 3.86 Å, and opposed in 2/3 of the Co2–Co2 pairs at 4.03 Å and in 2/3 of the Co1–Co2 pairs at 4.47 Å. The spins form alternating (110) layers, 3.5 Å apart.", "This is the lowest state found from 16 collinear starts. The list's distances and energies, per Co, are from rougher runs with fewer k-points, on one structure close to the final one. With the two compared states relaxed and with the full k-points, this state lies 9.2 meV per Co below the state that parallel spins led to. Some spins of a parallel start turned over by themselves, so there is no relaxed parallel state to compare with. The list leaves out further states, from +51 up.", "In its magnetic order, a distortion strains the crystal by up to 0.7% and shifts atoms by up to 0.02 Å, which is averaged out in the structure that is given."]}}